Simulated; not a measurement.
{"series": "The ions of LaCp₃₋ₙHₙ, in the gas", "what_changes": "the number of Cp ligands that H replaces, n", "about": "These values are gathered from the members' own records, and the series may have further members that aren't given here. A pair of members is compared in the methods that have both. The methods disagree on it if two put it in opposite orders, each by more than any stated margin, and it's otherwise too close to tell if one is within that margin. Signs are counted likewise. A percentage is null where the mean size is within the margin. Agreement between methods doesn't show that they're right.", "quantities": [{"quantity": "the vertical ionisation energy, in eV", "methods_and_checks": ["Single points in PySCF, in a triple-zeta basis with diffuse functions (quadruple zeta for CCSD(T)), on ωB97X-D3(BJ) structures, with a shared spin–orbit shift and, unless the value is vertical, zero-point energy. A member may never have been made. The check that follows covers only the members that are marked as within it. On 24 measured vertical ionisation energies of transition metals' compounds (d⁰ and d¹⁰ halides and oxides, metallocenes and two carbonyls), ωB97M-V is off by a mean of 0.22 eV (2.3%), which passes the limit of 5% that was set beforehand, as do its trends."], "members": [{"member": "LaCp3", "note": "ωB97M-V lies 0.35 eV outside the other functionals' range for this value, so the main value is unsure. In smaller compounds of transition metals where it did so, CCSD(T) usually lay towards the others.", "ωB97M-V": 7.68, "PBE0-D3(BJ)": 7.24, "r²SCAN-D4": 7.07, "B2GP-PLYP-D3(BJ)": 7.33}, {"member": "LaCp2H", "ωB97M-V": 8.02, "PBE0-D3(BJ)": 7.62, "r²SCAN-D4": 7.44, "B2GP-PLYP-D3(BJ)": 7.76}, {"member": "LaH3", "ωB97M-V": 9.11, "PBE0-D3(BJ)": 8.78, "r²SCAN-D4": 8.6, "B2GP-PLYP-D3(BJ)": 8.99, "CCSD(T)": 9.01}], "agreement": {"margin": 0.05, "all methods": {"on_each_member's_sign": {"agree": 3, "disagree": 0}, "on_each_pair's_order": {"agree": 3, "disagree": 0}}, "PBE0-D3(BJ) against ωB97M-V": {"on_each_member's_sign": {"agree": 3, "disagree": 0}, "on_each_pair's_order": {"agree": 3, "disagree": 0}, "mean_difference": -0.39, "mean_absolute_difference_as_percent_of_the_mean_size": 4.7, "mean_absolute_difference_in_changes_between_members_as_percent_of_their_mean_size": 7.7}, "r²SCAN-D4 against ωB97M-V": {"on_each_member's_sign": {"agree": 3, "disagree": 0}, "on_each_pair's_order": {"agree": 3, "disagree": 0}, "mean_difference": -0.567, "mean_absolute_difference_as_percent_of_the_mean_size": 6.9, "mean_absolute_difference_in_changes_between_members_as_percent_of_their_mean_size": 7.0}, "B2GP-PLYP-D3(BJ) against ωB97M-V": {"on_each_member's_sign": {"agree": 3, "disagree": 0}, "on_each_pair's_order": {"agree": 3, "disagree": 0}, "mean_difference": -0.243, "mean_absolute_difference_as_percent_of_the_mean_size": 2.9, "mean_absolute_difference_in_changes_between_members_as_percent_of_their_mean_size": 16.1}}}, {"quantity": "the adiabatic ionisation energy, in eV", "methods_and_checks": ["Single points in PySCF, in a triple-zeta basis with diffuse functions (quadruple zeta for CCSD(T)), on ωB97X-D3(BJ) structures, with a shared spin–orbit shift and, unless the value is vertical, zero-point energy. A member may never have been made. Each ion has the lowest form that any start reached. Other isomers weren't searched for, and may lie lower. The check that follows covers only the members that are marked as within it. On 23 measured adiabatic ionisation energies of transition metals' compounds (small oxides, carbonyls, Cp compounds and three monofluorides), ωB97M-V is off by a mean of 0.22 eV (2.9%), which passes the limit of 5% that was set beforehand, as do its trends."], "members": [{"member": "LaCp3", "ωB97M-V": 7.48, "PBE0-D3(BJ)": 7.2, "r²SCAN-D4": 7.06, "B2GP-PLYP-D3(BJ)": 7.4}, {"member": "LaCp2H", "note": "LaCp2H⁺ has 1 new C–H contact at a bonding distance (1.13 Å). So this value isn't comparable with an intact ion's.", "ωB97M-V": 6.58, "PBE0-D3(BJ)": 6.32, "r²SCAN-D4": 6.34, "B2GP-PLYP-D3(BJ)": 6.52}, {"member": "LaH3", "note": "LaH3⁺ has 1 new H–H contact at a bonding distance (0.77 Å). So this value isn't comparable with an intact ion's.", "ωB97M-V": 6.59, "PBE0-D3(BJ)": 6.5, "r²SCAN-D4": 6.47, "B2GP-PLYP-D3(BJ)": 6.43, "CCSD(T)": 6.52}], "agreement": {"margin": 0.05, "all methods": {"on_each_member's_sign": {"agree": 3, "disagree": 0}, "on_each_pair's_order": {"agree": 2, "disagree": 1}}, "PBE0-D3(BJ) against ωB97M-V": {"on_each_member's_sign": {"agree": 3, "disagree": 0}, "on_each_pair's_order": {"agree": 2, "disagree": 0, "too_close_to_tell": 1}, "mean_difference": -0.21, "mean_absolute_difference_as_percent_of_the_mean_size": 3.1, "mean_absolute_difference_in_changes_between_members_as_percent_of_their_mean_size": 21.1}, "r²SCAN-D4 against ωB97M-V": {"on_each_member's_sign": {"agree": 3, "disagree": 0}, "on_each_pair's_order": {"agree": 2, "disagree": 0, "too_close_to_tell": 1}, "mean_difference": -0.26, "mean_absolute_difference_as_percent_of_the_mean_size": 3.8, "mean_absolute_difference_in_changes_between_members_as_percent_of_their_mean_size": 33.3}, "B2GP-PLYP-D3(BJ) against ωB97M-V": {"on_each_member's_sign": {"agree": 3, "disagree": 0}, "on_each_pair's_order": {"agree": 2, "disagree": 0, "too_close_to_tell": 1}, "mean_difference": -0.1, "mean_absolute_difference_as_percent_of_the_mean_size": 1.5, "mean_absolute_difference_in_changes_between_members_as_percent_of_their_mean_size": 11.1}}}, {"quantity": "the adiabatic electron affinity, in eV", "methods_and_checks": ["Single points in PySCF, in a triple-zeta basis with diffuse functions (quadruple zeta for CCSD(T)), on ωB97X-D3(BJ) structures, with a shared spin–orbit shift and, unless the value is vertical, zero-point energy. A member may never have been made. Each ion has the lowest form that any start reached. Other isomers weren't searched for, and may lie lower. The check that follows covers only the members that are marked as within it. On 36 measured adiabatic electron affinities of transition metals' compounds (mostly oxides and carbonyls, with only two halides), ωB97M-V is off by a mean of 0.20 eV (9.8%), which passes the limit of 12% that was set beforehand, as do its trends."], "members": [{"member": "LaCp3", "ωB97M-V": 0.37, "PBE0-D3(BJ)": 0.49, "r²SCAN-D4": 0.62, "B2GP-PLYP-D3(BJ)": 0.49}, {"member": "LaCp2H", "ωB97M-V": 0.39, "PBE0-D3(BJ)": 0.54, "r²SCAN-D4": 0.61, "B2GP-PLYP-D3(BJ)": 0.49}, {"member": "LaH3", "ωB97M-V": 0.72, "PBE0-D3(BJ)": 0.86, "r²SCAN-D4": 0.91, "B2GP-PLYP-D3(BJ)": 0.81, "CCSD(T)": 0.85}], "agreement": {"margin": 0.05, "all methods": {"on_each_member's_sign": {"agree": 3, "disagree": 0}, "on_each_pair's_order": {"agree": 2, "disagree": 0, "too_close_to_tell": 1}}, "PBE0-D3(BJ) against ωB97M-V": {"on_each_member's_sign": {"agree": 3, "disagree": 0}, "on_each_pair's_order": {"agree": 2, "disagree": 0, "too_close_to_tell": 1}, "mean_difference": 0.137, "mean_absolute_difference_as_percent_of_the_mean_size": 27.7, "mean_absolute_difference_in_changes_between_members_as_percent_of_their_mean_size": 8.6}, "r²SCAN-D4 against ωB97M-V": {"on_each_member's_sign": {"agree": 3, "disagree": 0}, "on_each_pair's_order": {"agree": 2, "disagree": 0, "too_close_to_tell": 1}, "mean_difference": 0.22, "mean_absolute_difference_as_percent_of_the_mean_size": 44.6, "mean_absolute_difference_in_changes_between_members_as_percent_of_their_mean_size": 17.1}, "B2GP-PLYP-D3(BJ) against ωB97M-V": {"on_each_member's_sign": {"agree": 3, "disagree": 0}, "on_each_pair's_order": {"agree": 2, "disagree": 0, "too_close_to_tell": 1}, "mean_difference": 0.103, "mean_absolute_difference_as_percent_of_the_mean_size": 20.9, "mean_absolute_difference_in_changes_between_members_as_percent_of_their_mean_size": 8.6}}}, {"quantity": "the peak of the total cross section for ionisation by electrons, in Å²", "methods_and_checks": ["The binary-encounter-Bethe (BEB) model, on PySCF's Hartree–Fock orbitals with its threshold moved to DFT's ionisation energy, or on G₀W₀'s levels from ωB97X-D3(BJ). Both have core potentials beyond Ne. On 1 measured peak cross section of a transition metal's compound, BEB on Hartree–Fock's levels is off by 0.30 Å² (2.0%), but that is too few to judge."], "members": [{"member": "LaCp3", "BEB on Hartree–Fock's levels": 37.7, "BEB on G₀W₀'s levels": 43.1}, {"member": "LaCp2H", "BEB on Hartree–Fock's levels": 27.7, "BEB on G₀W₀'s levels": 31.3}, {"member": "LaH3", "BEB on Hartree–Fock's levels": 8.28, "BEB on G₀W₀'s levels": 8.7}], "agreement": {"BEB on G₀W₀'s levels against BEB on Hartree–Fock's levels": {"on_each_member's_sign": {"agree": 3, "disagree": 0}, "on_each_pair's_order": {"agree": 3, "disagree": 0}, "mean_difference": 3.14, "mean_absolute_difference_as_percent_of_the_mean_size": 12.8, "mean_absolute_difference_in_changes_between_members_as_percent_of_their_mean_size": 16.9}}}, {"quantity": "the mean static electronic polarisability, in Å³", "methods_and_checks": ["ωB97M-V without its VV10 term, in PySCF, with all electrons in x2c-TZVPPall and diffuse functions. The polarisability is the electronic part alone, from the dipole in small static fields. The check that follows covers only the members that are marked as within it. On 16 measured polarisabilities (of hydrides, halides, three metallocenes and OsO4), ωB97M-V is off by a mean of 0.31 Å³ (3.6%), which passes the limit of 6% that was set beforehand, as do its trends."], "members": [{"member": "LaCp3", "ωB97M-V": 29.3}, {"member": "LaCp2H", "ωB97M-V": 22.9}, {"member": "LaH3", "ωB97M-V": 9.23}]}]}